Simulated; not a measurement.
{"material": "amorphous Al₃₀Mg₂₈Si₂₇Zr₁₅ oxynitride with 50% N", "nominal_atomic_percent": {"Al": 13.3, "Mg": 12.41, "N": 27.84, "O": 27.84, "Si": 11.97, "Zr": 6.65}, "how_its_cells_were_made": "The learned potential PET-MAD-S 1.6 cooled 6 melts of about 98 atoms (starting temperature 3500 to 4100 K) at 78 to 91 K/ps, with its pressure corrected to DFT's, to 45% of their starting temperature, and then to 300 K in a few ps. VASP, in r²SCAN+rVV10 without spin, then relaxed each glass's atoms and volume at 0 K. Springs kept the hot anions from pairing. So fast a quench leaves more disorder than a real glass has, and the composition may really crystallise or unmix.", "cell": "Number 2 of 6. One cell's values scatter about the glass's.", "atoms_in_the_cell": {"Al": 13, "Mg": 12, "N": 27, "O": 27, "Si": 11, "Zr": 7}, "structure": {"method": "A learned potential's quench, last relaxed in r²SCAN+rVV10 by our DFT code.", "cubic_cell_side_angstrom": 10.464, "positions_angstrom": {"Al": [[7.49, 9.78, 10.28], [5.08, 5.2, 6.49], [8.87, 5.7, 0.53], [7.6, 3.69, 2.31], [4.13, 7.02, 0.87], [8.73, 6.33, 3.73], [2.03, 2.73, 2.52], [9.48, 9.03, 8.12], [3.72, 5.84, 8.61], [0.96, 1.52, 5.33], [5.24, 3.86, 9.18], [6.51, 6.15, 9.1], [0.73, 6.79, 9.35]], "Mg": [[9.63, 8.74, 1.18], [2.9, 5.31, 4.01], [9.04, 6.29, 7.05], [6.9, 7.45, 1.77], [3.67, 7.55, 6.23], [5.72, 8.13, 4.07], [9.12, 9.04, 5.1], [0.75, 1.08, 8.58], [4.25, 9.9, 2.42], [0.5, 3.46, 0.27], [6.58, 8.38, 7.48], [0.6, 3.91, 6.59]], "N": [[4.81, 5.62, 10.13], [5.95, 4.2, 2.83], [10.03, 2.7, 5.09], [6.98, 6.62, 3.66], [3.18, 9.6, 6.95], [5.49, 2.95, 0.22], [4.97, 6.73, 7.6], [7.34, 1.06, 0.3], [3.49, 3.35, 3.38], [4.45, 0.42, 0.39], [9.63, 6.99, 5.17], [8.27, 9.57, 6.87], [6.3, 4.2, 5.46], [5.79, 1.19, 2.6], [0.58, 3.9, 2.49], [2.01, 0.09, 9.93], [7.65, 1.82, 7.66], [3.04, 5.82, 1.74], [2.19, 9.59, 2.18], [4.56, 6.13, 4.86], [1.67, 2.22, 6.95], [5.67, 10.2, 7.05], [0.89, 10.09, 5.04], [4.06, 4.03, 7.69], [4.15, 1.69, 5.89], [2.51, 2.7, 0.72], [0.1, 5.46, 10.42]], "O": [[8.67, 2.28, 2.77], [4.47, 9.63, 4.55], [9.99, 2.3, 9.55], [8.7, 4.52, 3.61], [6.13, 9.04, 9.43], [1.67, 7.76, 6.07], [1.39, 6.85, 3.62], [0.9, 8.02, 0.35], [7.43, 9.32, 4.1], [9.34, 6.74, 2.05], [0.52, 9.85, 7.6], [2.13, 6.3, 8.56], [5.05, 8.03, 2.04], [7.56, 6.88, 7.95], [1.46, 5.27, 5.54], [3.39, 8.35, 10.35], [9.27, 4.38, 7.16], [7.22, 1.29, 5.17], [10.16, 7.42, 8.15], [7.43, 6.58, 0.13], [1.4, 1.39, 3.47], [7.69, 9.18, 1.48], [6.86, 4.35, 8.73], [3.71, 1.6, 8.71], [9.12, 9.43, 9.78], [9.97, 9.96, 2.76], [8.32, 4.05, 0.77]], "Si": [[9.83, 3.28, 3.53], [1.06, 10.2, 3.27], [7.23, 0.45, 6.69], [2.07, 9.22, 0.52], [4.36, 10.44, 5.99], [0.81, 6.7, 5.13], [3.35, 2.45, 7.24], [1.56, 9.38, 6.44], [5.98, 5.37, 4.14], [5.77, 1.41, 0.86], [3.09, 1.35, 10.34]], "Zr": [[8.02, 2.62, 9.53], [4.34, 9.82, 8.92], [4.28, 4.12, 1.47], [8.07, 3.16, 6.16], [5.17, 2.51, 4.21], [7.72, 0.32, 2.89], [1.05, 5.97, 1.8]]}}, "density": {"method": "The volume that VASP's r²SCAN+rVV10 gave after the learned potential's quench.", "known_error": "It was 4% from the measured density (root mean square) in 45 oxide glasses and dense films.", "g_per_cm3": 3.48}, "thermal_conductivity": {"method": "Calculated by the harmonic theory of Allen and Feldman, in r²SCAN+rVV10 without spin, by our plane-wave PAW DFT code. That relaxed the cell's atoms again at its volume, to 0.003 eV/Å, and found its force constants by perturbation theory, at 500 eV and Γ. They were interpolated to 4×4×4 wavevectors, with the long-ranged forces of the Born charges. A mode's diffusivity sums its couplings to the others by the heat flux, and we gave that sum's delta function a Gaussian's standard deviation of 1.5 meV, which is four spacings of the lower half of the modes. The modes have Bose–Einstein statistics, and the structure is frozen at every temperature. Anharmonicity, the long free paths of sound waves, any electrons' heat and a film's interfaces are left out.", "known_error": "It usually reads low, and it failed its check on films. For about 55 bulk oxide glasses at room temperature, it gave a median 0.8 of the measured value, and 0.65 to 1.1 for eight in ten. About a quarter of those were measured as diffusivities, which we multiplied by our own heat capacities. For 19 oxide and nitride films the median was 0.8 too, but that range was 0.5 to 1.6, and it predicted the changes between one laboratory's films no better than assuming none. In–Zn and In–Ga–Zn oxides read 0.45 to 0.75, and no oxide of Hf or Zr could be checked. Other temperatures are nearly unchecked, and the cold values can be much lower still, as Si₃N₄'s was at 100 K.", "at_300_k_w_per_m_k": 1.15, "along_x_y_and_z_at_300_k_w_per_m_k": [1.24, 1.08, 1.14], "by_temperature_w_per_m_k": {"100 K": 0.492, "150 K": 0.741, "200 K": 0.924, "250 K": 1.06, "300 K": 1.15, "400 K": 1.28, "500 K": 1.35, "600 K": 1.39}}, "dielectric_response": {"method": "Perturbation theory in r²SCAN+rVV10 by our DFT code, on a shifted 2×2×2 mesh, with the ions' part from the harmonic modes at Γ. One soft mode can dominate that part in a cell.", "known_error": "These weren't themselves checked against measurements. In 356 oxide cells both constants were a median 2% above those of a method in VASP, whose static constant erred by about 25% against measured oxides. That one was 1.6 to 1.8 times too high for five of nine films with much La or Zr, and only 0.4 to 0.6 of the four highest measured constants, those of Nb₂O₅, SrTa₂O₆, LaLuO₃ and a bismuth borate.", "electronic_dielectric_constant": 3.96, "static_dielectric_constant": 12.1, "mean_born_charges_e": {"Al": 2.65, "Mg": 2.06, "N": -2.51, "O": -2.12, "Si": 3.13, "Zr": 4.5}}, "run_times": ["r²SCAN+rVV10 relaxation, perturbation theory with a field and Allen–Feldman sums in our DFT code (97 atoms): 386 s on 16 vCPUs (AMD EPYC)."]}